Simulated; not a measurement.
{"formula": "HfTiB3", "space_group": "Cmcm", "property": "relaxed structure and formation energy", "method": {"name": "r²SCAN", "program": "our DFT code", "known_error": "On alloys and other crystals with few anions or none in our tests, it missed measured formation enthalpies by 0.05 eV per atom and volumes by 1.5% on average. Its competing phases and elements may have used any of our builds. Put on one zero, their energies agreed within 0.13 meV per atom in nine of ten, but about one magnetic run in fifty ended in another state."}, "notes": ["A learned potential took the relaxation's first steps, and DFT finished it. No distortion of lower symmetry was looked for, except any that an order of spins or orbitals brings, so the crystal may be unstable against one.", "The values with spin–orbit coupling rest on a further run, with no atom moved. All the others leave it out.", "The hull is built from a list of measured and predicted phases of these elements, in the same method. Most of those were relaxed by a learned potential and then loosely by DFT, which in a few left the potential's cell as it was.", "In our tests the cohesive energies of 22 transition metals missed by 0.4 eV per atom on average, and a compound carries its elements' errors in proportion.", "The states at the Fermi level are averaged over about 0.1 eV.", "A label such as B1 counts that element's sites, in the structure's order.", "The formation energy is relative to hcp Hf, ω-Ti (lower in r²SCAN than its usual form) and α-rhombohedral B.", "Our list of phases has no other structure of this formula, so none was compared."], "values": {"formation_energy_eV_per_atom": -0.992, "energy_above_hull_meV_per_atom": 7, "cohesive_energy_eV_per_atom": 6.92, "band_gap_eV": 0.0, "states_at_fermi_level_per_eV_per_atom": 0.24, "unenhanced_sommerfeld_coefficient_mJ_per_K2_per_mol_of_atoms": 0.57, "density_g_per_cm3": 8.43, "volume_Å3_per_atom": 10.2, "magnetic_order": "none", "formation_energy_with_spin_orbit_eV_per_atom": -0.992, "band_gap_with_spin_orbit_eV": 0.0, "states_at_fermi_level_with_spin_orbit_per_eV_per_atom": 0.24, "dimensions_of_bonding": 3, "is_polar": false, "nearest_neighbours_Å": {"B–B": 1.8, "Ti–B": 2.38, "Hf–B": 2.48}, "neighbours": {"Hf": "12 B (8 at 2.48, 2 at 2.49 and 2 at 2.52 Å), 2 Ti at 3.03 Å and 6 Hf (2 at 3.10, 2 at 3.16 and 2 at 3.39 Å)", "Ti": "7 B (2 at 2.38, 4 at 2.41 and 1 at 2.47 Å), 8 Ti (4 at 2.88, 2 at 3.10 and 2 at 3.39 Å) and 2 Hf at 3.03 Å", "B1": "3 B (2 at 1.81 and 1 at 1.85 Å), 2 Ti at 2.38 Å and 4 Hf at 2.48 Å", "B2": "3 B (2 at 1.80 and 1 at 1.85 Å) and 6 Hf (4 at 2.48 and 2 at 2.49 Å)", "B3": "2 B at 1.81 Å (118° apart), 5 Ti (4 at 2.41 and 1 at 2.47 Å) and 2 Hf at 2.52 Å"}, "lowest_mixture_of_other_formulas": [{"formula": "HfB2", "space_group": "P6/mmm", "share_of_atoms": 0.6, "formation_energy_eV_per_atom": -1.07, "structure_is_from": "the Materials Project"}, {"formula": "TiB", "space_group": "Pnma", "share_of_atoms": 0.4, "formation_energy_eV_per_atom": -0.893, "structure_is_from": "the Materials Project"}], "energy_above_that_mixture_meV_per_atom": 7}, "structure": {"cell": {"a": 3.39, "b": 19.376, "c": 3.105}, "sites": [["Hf", "4c", 0, 0.0709, 0.25], ["Ti", "4c", 0, 0.7946, 0.25], ["B", "4c", 0, 0.3811, 0.25], ["B", "4c", 0, 0.4766, 0.25], ["B", "4c", 0, 0.6673, 0.25]], "relaxed_in": "r²SCAN", "before_relaxation": {"source": "a guess, made by putting other elements into another crystal's structure, and relaxing or resizing it with learned potentials", "space_group": "Cmcm", "cell": {"a": 3.389, "b": 19.355, "c": 3.101}, "sites": [["Hf", "4c", 0, 0.0709, 0.25], ["Ti", "4c", 0, 0.7953, 0.25], ["B", "4c", 0, 0.3813, 0.25], ["B", "4c", 0, 0.4768, 0.25], ["B", "4c", 0, 0.6672, 0.25]]}}, "repeats": [{"of": "relaxation and ground state", "report": ["VASP relaxed HfTiB₃ again in r²SCAN, from our DFT code's structure but with its own starting spins, with VASP's own PAW files and energies of the elements. Our DFT code's values are in brackets.", "It has space group Cmcm, with a = 3.394 Å (3.390 Å), b = 19.373 Å (19.376 Å), c = 3.105 Å (3.105 Å), and no atom shifted by more than 0.003 Å within the cell.", "Formation energy: −1.003 eV per atom (−0.992).", "Volume: 10.21 Å³ per atom (10.20).", "Gap: 0.00 eV (0.00)."], "run_times": {"this_calculation": ["The learned potential PET-OMat, finite-difference Hessian to precondition DFT's relaxation, 2 runs (10 atoms): 8 to 9 s each on 4 vCPUs (AMD EPYC)."]}}], "notes_on_the_results": {"notes": ["The relaxed crystal is itself among the listed phases, one built by analogy with a form of HfNbB₃.", "No lower state came from starting with parallel or opposed spins.", "Its electrons could fill whole bands, but these overlap the next by at least 1.72 eV."]}, "run_times": {"relaxation_and_ground_state": ["The learned potential PET-MAD, first guess at the structure, which DFT may not use (10 atoms): 21 s on 4 vCPUs (AMD EPYC).", "Our DFT code, r²SCAN single point, 9 runs (10 atoms): from 9 s (336 k-points, light settings) to 20 s (324 k-points, spin-polarised, light settings) on 4 vCPUs (AMD EPYC), summing to 1.9 min.", "Our DFT code, r²SCAN single point, 4 runs (20 atoms, spin-polarised, light settings): from 14 s (168 k-points) to 17 s (240 k-points) on 16 vCPUs (AMD EPYC), summing to 64 s.", "Our DFT code, r²SCAN relaxation (10 atoms, 360 k-points, 6 steps): 9 s on 16 vCPUs (AMD EPYC).", "Our DFT code, r²SCAN single point with band energies (10 atoms, 440 k-points, bands at 387 k-points): 10 s on 16 vCPUs (AMD EPYC).", "Our DFT code, r²SCAN single point with density of states (10 atoms, 196 k-points, 1,568-point k-mesh for the density of states): 6 s on 16 vCPUs (AMD EPYC).", "Our DFT code, r²SCAN+SOC single point with density of states (10 atoms, 196 k-points, 1,568-point k-mesh for the density of states): 24 s on 16 vCPUs (AMD EPYC).", "Together these used 39 vCPU-minutes."]}}